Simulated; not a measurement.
{"formula": "Cu2GaAlTe4", "space_group": "I-42m", "property": "quasiparticle band gap", "method": {"name": "G₀W₀ from r²SCAN with the DFT code's correction for the incomplete basis, without phonons or spin–orbit coupling, but for the values that name the coupling", "program": "The DFT code, with the basis correction from", "known_error": "In our tests on 40 compounds of Cu, G₀W₀ from r²SCAN with the basis correction and the self-energy's diagonal alone missed 26 measured band gaps by 0.3 eV on average (by 14% in the median) and by 0.8 at worst, and was too wide in 6 and too narrow in 20. It lay from 0.19 eV below to 0.78 eV above the 14 measured optical gaps, which excitons can lower, and differed from them by 7% in the median. Spin–orbit coupling was included in those tests."}, "notes": ["For the gap with spin–orbit coupling, each band edge is moved as the coupling moves it in r²SCAN.", "Coordinates of k are in the reciprocal axes of the conventional cell."], "values": {"band_gap_eV": 1.23, "gap_type": "indirect, but nearly direct", "valence_top_at": "Γ", "conduction_bottom_at": "zone-boundary point k = (0.5, 0.5, 0)", "least_direct_gap_eV": 1.29, "least_direct_gap_at": "Γ", "numerical_error_eV": 0.26, "quasiparticle_weight_at_valence_top": 0.73, "quasiparticle_weight_at_conduction_bottom": 0.76, "gap_between_the_same_states_in_r²SCAN_eV": 0.54, "gap_between_the_same_states_with_bare_exchange_eV": 7.2, "band_gap_with_spin_orbit_eV": 1.07, "least_direct_gap_with_spin_orbit_eV": 1.13}, "measured": ["Measured on AlGa(CuTe2)2 (alloy, I-42d): band gap 1.45 eV (nanostructure).", "Measured on AlGa(CuTe2)2 (alloy, I-42d): band gap 1.42 eV (nanostructure)."], "structure": {"cell": {"a": 5.981, "c": 12.055}, "sites": [["Cu", "4d", 0, 0.5, 0.25], ["Ga", "2a", 0, 0, 0], ["Al", "2b", 0, 0, 0.5], ["Te", "8i", 0.2496, 0.2496, 0.3683]], "relaxed_in": "r²SCAN+rVV10", "starting_structure": "a calculated one from the Alexandria database"}, "ground_state": {"method": "r²SCAN+rVV10", "program": "dft", "energy_above_hull_meV_per_atom": 9, "band_gap_eV": 0.52, "band_gap_with_spin_orbit_eV": 0.36, "magnetic_order": "none"}, "notes_on_the_results": {"notes": ["G₀W₀ starts from r²SCAN without rVV10, whose gap on this structure is 0.54 eV.", "On 64 k-points, with the screening and the empty bands cut off at 100 eV, G₀W₀'s gap is an unconverged 0.90 eV between the final edge states. Extrapolating the mesh, from 32 and 64 points, changes that by +0.06 eV. The DFT code's own correction for the incomplete basis, taken from two further runs on that finer mesh, one without it and one with it and with the program's own choice of bands and screening cutoff, changes it by +0.27 eV. The numerical error is about ±0.26 eV, mostly from the basis. The basis's share of that error isn't measured for this crystal, but is taken as 40% of the correction, and at least 0.25 eV.", "The compact d levels of Cu converge very slowly with the basis in GW, so where they form a band edge, the gap rests on the DFT code's correction for that basis, and may be off by a few tenths of an eV.", "As is usual, this G₀W₀ takes only the self-energy's diagonal, and linearises the quasiparticle equation. The weights Z are from the runs without the basis correction.", "The DFT code gives the quasiparticle levels and their correction for the basis, and our own scripts extrapolate them in k-points and interpolate them onto a denser mesh of k-points."]}, "run_times": {"this_property": ["G₀W₀@r²SCAN quasiparticle energies with their ground state (8 atoms, 32 k-points, 549 bands, 100 eV screening cutoff): 42 s on 4 vCPUs (AMD EPYC).", "G₀W₀@r²SCAN quasiparticle energies with their ground state (8 atoms, 4×4×4 k-mesh, 549 bands, 100 eV screening cutoff): 32 s on 16 vCPUs (AMD EPYC).", "r²SCAN+rVV10 single point with band energies, 2 runs (8 atoms, 147 k-points): 11 s (bands at 10 k-points) and 12 s (bands at 1 k-point) on 4 vCPUs (AMD EPYC).", "G₀W₀@r²SCAN quasiparticle energies without the basis correction, with their ground state (8 atoms, 4×4×4 k-mesh, 549 bands, 100 eV screening cutoff): 73 s on 4 vCPUs (Intel Xeon).", "G₀W₀@r²SCAN quasiparticle energies with the basis correction, with their ground state (8 atoms, 4×4×4 k-mesh, 345 bands, 100 eV screening cutoff): 75 s on 4 vCPUs (Intel Xeon).", "r²SCAN single point, 2 runs (8 atoms): 8 s (75 k-points) and 12 s (200 k-points) on 4 vCPUs (AMD EPYC).", "r²SCAN single point with band energies, 2 runs (8 atoms, 147 k-points): 12 s (bands at 7 k-points) and 22 s (bands at 70 k-points) on 4 vCPUs (AMD EPYC).", "r²SCAN+SOC single point with band energies (8 atoms, 75 k-points, with a search for the band edges over many further k-points): 22 s on 16 vCPUs (AMD EPYC).", "r²SCAN single point with band energies (8 atoms, 147 k-points, bands at 1 k-point): 10 s on 4 vCPUs (AMD EPYC).", "Together these used 33 vCPU-minutes."]}}